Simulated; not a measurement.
{"molecule": "MoHF", "what": "How fluorohydridomolybdenum ionises, takes up an electron and breaks into ions, in the gas", "formula": "HFMo", "about": "Each species is calculated as one molecule in vacuum, in its lowest form found. Molecules are chosen to fill series, and some have never been made.", "series": ["The ions of MHF, in the gas", "The ions of MoFX, in the gas", "The ions of MoHX, in the gas", "The ions of MoHₙF, in the gas", "The ions of MoH₂₋ₙFₙ, in the gas", "The ions of MoHFₙ, in the gas", "Ions by the loss of H from MHF, in the gas", "Ions by the loss of X from MoFX, in the gas", "Ions by the loss of H from MoHX, in the gas", "Ions by the loss of H from MoHFₙ, in the gas", "Ions by the loss of F from MHF, in the gas", "Ions by the loss of F from MoFX, in the gas", "Ions by the loss of X from MoHX, in the gas", "Ions by the loss of F from MoHₙF, in the gas", "Ions by the loss of F from MoHFₙ, in the gas"], "method": {"program": "PySCF 2.15.1, with density fitting. Our own code converges most of its orbitals, by direct minimisation, moves the atoms, and does some of its sums in a faster order.", "structures": "Relaxed in ωB97X-D3(BJ) and def2-TZVP (def2-SVP on C and H past 12 atoms), with core potentials beyond Kr, and with diffuse s and p functions for an anion. Differences of its forces gave the harmonic vibrations. Hirshfeld's charges and spins rest on spherical, spin-restricted Hartree–Fock atoms in their ground configurations, with fractional fillings.", "search": "A neutral's shapes, conformers and spins were searched with the learned potential OrbMol-v2, and then with DFT. Each ion was relaxed in its likely spins, first in def2-SVP, from the neutral's structure, from forms that the potential proposed and, with up to 8 atoms, from stretched and bent ones. It's the lowest form that any start reached, even if its bonds changed. Other isomers weren't searched for, and may lie lower.", "energies": "Differences of single points on those structures, with all electrons and scalar relativity (X2C), in x2c-TZVPPall with diffuse s, p and d functions (on H, x2c-TZVPall with a diffuse s). Each electronic state is the lowest found in ωB97X-D3(BJ), and the other methods start from it. Open shells are unrestricted, and so is a singlet where that was found to lower it. The main method is ωB97M-V, whose VV10 term is added after convergence, and B2GP-PLYP is a double hybrid. Each species has the spin that is lowest in ωB97M-V, unless all three other functionals put another lower. PBE0, and r²SCAN more so, tend to spread a hole or an extra electron too widely, which makes such ions too stable. An anion counts only if it holds its electron, in ωB97M-V and at its own structure, since the energy of one that doesn't depends on the basis.", "CCSD(T)": "On BHandHLYP's determinant of the same state, in x2c-QZVPPall with diffuse s to f functions (on H, x2c-TZVPPall with diffuse s and p). The empty orbitals are cut to the natural ones with fillings over about 10⁻⁴, and MP2 adds the rest. The valence is correlated, with the outer core of groups 1 to 12 and the filled d shell of groups 13 and 14. It isn't extrapolated to a complete basis.", "shared_terms": "Every method's value includes the same spin–orbit shift, from two-component X2C with Boettger's screening, in a split-valence basis, with 30% exact and 70% non-collinear Slater exchange, whose spin part is scaled where a transition metal's spin would otherwise change. In tests that scaling itself lowered a state by up to 0.14 eV (2% of an ionisation energy), and which states had it isn't recorded. The shift can also miss much of a degenerate level's lowering, which matters most in small radicals of heavy metals. Adiabatic values and thresholds are for 0 K, with the same unscaled zero-point energies. Vertical ones have none. An affinity is positive where the anion lies below the neutral.", "neutrals_whose_search_was_refined_in_PBE0-D3(BJ)_in_dft": ["MoF"]}, "checks_against_measurements": ["On 24 measured vertical ionisation energies of transition metals' compounds (d⁰ and d¹⁰ halides and oxides, metallocenes and two carbonyls), ωB97M-V is off by a mean of 0.22 eV (2.3%), which passes the limit of 5% that was set beforehand, as do its trends. It had no case like this one, so this counts as unchecked.", "On 23 measured adiabatic ionisation energies of transition metals' compounds (small oxides, carbonyls, Cp compounds and three monofluorides), ωB97M-V is off by a mean of 0.22 eV (2.9%), which passes the limit of 5% that was set beforehand, as do its trends. It had no case like this one, so this counts as unchecked.", "On 36 measured adiabatic electron affinities of transition metals' compounds (mostly oxides and carbonyls, with only two halides), ωB97M-V is off by a mean of 0.20 eV (9.8%), which passes the limit of 12% that was set beforehand, as do its trends. It had no case like this one, so this counts as unchecked.", "On 14 measured vertical detachment energies (two thirds of them of metal halides' closed-shell anions), ωB97M-V is off by a mean of 0.13 eV (2.7%), but that is too few to judge. It gave no value for 1 more. Its mean signed error is -2.0%, and its largest is 0.22 eV. Its differences between related molecules are 17% off, and 5 of the 5 that are clearly not zero have the right sign. The other methods' mean errors are PBE0-D3(BJ) 11.1% on 14, r²SCAN-D4 15.0% on 14, B2GP-PLYP-D3(BJ) 5.4% on 14, CCSD(T) 1.2% on 14.", "On 16 measured thresholds of dissociative ionisation (of halomethanes, three hydrides and three carbonyls), ωB97M-V is off by a mean of 0.25 eV (2.1%), which passes the limit of 3% that was set beforehand, as do its trends. It had no case like this one, so this counts as unchecked.", "Vertical affinities and the other thresholds have no check of their own."], "check_of_the_search": "120 of these molecules, of up to 25 atoms, were drawn at random and calculated again from other starts, with twice the search. Of 63 main-group ones, 59 kept their ionisation energies and adiabatic affinity within 0.05 eV (about 0.5% of an ionisation energy), and in 1 a value changed by over 0.2 eV or only one search found the ion. Of 57 with a transition metal, 54 kept their ionisation energies and adiabatic affinity within 0.05 eV (about 0.5% of an ionisation energy), and in none a value changed by over 0.2 eV or only one search found the ion.", "check_in_a_second_code": "Psi4 1.11 repeated ωB97M-V's single points for 56 small molecules drawn at random, from its own first guess and with no search for the electronic state. Of 99 adiabatic ionisation energies and affinities, 88 agree within 0.02 eV (about 0.2% of an ionisation energy, or 1% of an affinity), and 9 differ by over 0.1 eV. In 8 of those Psi4's total energies are the higher, as they would be if it stopped in a higher state. The median difference is 0.3 meV. ", "doubts": ["Some of these results are doubtful; see the notes after them."], "ionisation": {"vertical_ionisation_energy": {"eV": {"ωB97M-V": 8.53, "PBE0-D3(BJ)": 8.67, "r²SCAN-D4": 8.78, "B2GP-PLYP-D3(BJ)": 8.6, "CCSD(T)": 8.66}, "agreement": "They agree on its sign, and span 0.25 eV (3% of ωB97M-V's).", "of_which_eV": {"spin–orbit": -0.01}}, "adiabatic_ionisation_energy": {"eV": {"ωB97M-V": 8.45, "PBE0-D3(BJ)": 8.57, "r²SCAN-D4": 8.7, "B2GP-PLYP-D3(BJ)": 8.52, "CCSD(T)": 8.59}, "agreement": "They agree on its sign, and span 0.25 eV (3% of ωB97M-V's).", "of_which_eV": {"zero-point": 0.03, "spin–orbit": -0.02}}, "the_ion's_relaxation_from_the_neutral's_structure_in_ωB97M-V_eV": -0.11, "the_orbital_that_is_emptied_in_ωB97M-V": {"percent_on": {"Mo 4d": 50, "Mo 5s": 38, "F 2p": 5, "beyond the free atoms' filled and partly filled shells": 5}, "rms_radius_Å": 1.5, "without_that_electron_it_is_a": "quartet"}}, "attachment": {"vertical_electron_affinity": {"eV": {"ωB97M-V": 0.7, "PBE0-D3(BJ)": 0.56, "r²SCAN-D4": 0.54, "B2GP-PLYP-D3(BJ)": 0.56, "CCSD(T)": 0.72}, "agreement": "They agree on its sign, and span 0.18 eV (26% of ωB97M-V's).", "of_which_eV": {"spin–orbit": 0.02}}, "adiabatic_electron_affinity": {"eV": {"ωB97M-V": 1.21, "PBE0-D3(BJ)": 1.26, "r²SCAN-D4": 1.23, "B2GP-PLYP-D3(BJ)": 1.22, "CCSD(T)": 1.34}, "agreement": "They agree on its sign, and span 0.13 eV (11% of ωB97M-V's).", "of_which_eV": {"zero-point": 0.04, "spin–orbit": 0.0}}, "anion's_vertical_detachment_energy": {"eV": {"ωB97M-V": 2.02, "PBE0-D3(BJ)": 2.24, "r²SCAN-D4": 2.31, "B2GP-PLYP-D3(BJ)": 2.1, "CCSD(T)": 2.23}, "agreement": "They agree on its sign, and span 0.29 eV (14% of ωB97M-V's).", "of_which_eV": {"spin–orbit": -0.04}}, "the_ion's_relaxation_from_the_neutral's_structure_in_ωB97M-V_eV": -0.5, "the_extra_electron's_orbital_in_the_relaxed_anion_in_ωB97M-V": {"percent_on": {"Mo 5s": 54, "Mo 4d": 44}, "rms_radius_Å": 1.8, "without_that_electron_it_is_a": "quintet"}}, "breaking": {"a_threshold_is": "The least energy that an electron has to bring, for two parts at rest in their lowest forms. An ion can appear later than that, since no barrier or rate of breaking is calculated, and attachment happens only at the molecule's resonances, which aren't calculated either. A negative threshold means that the step gives out energy. To break a bond into neutrals or an ion pair, an electron usually has to excite the molecule first, which can take several eV more than the energy given. Only the breaks that are listed were calculated, and another, such as one within a ligand or the loss of H2 or HX, may need less.", "breaks": [{"parts": [{"species": "MoF", "name": "molybdenum monofluoride", "spins": {"MoF": "sextet", "MoF⁺": "quintet", "MoF⁻": "quintet"}, "in_ωB97M-V_eV": {"adiabatic ionisation energy": 7.86, "adiabatic electron affinity": 0.88}}, {"species": "H", "name": "hydrogen atom", "spins": {"H": "doublet", "H⁺": "singlet", "H⁻": "singlet"}, "in_ωB97M-V_eV": {"adiabatic ionisation energy": 13.45, "adiabatic electron affinity": 0.76}}], "thresholds": [{"bond dissociation energy at 0 K": "MoHF → MoF + H", "eV": {"ωB97M-V": 2.59, "PBE0-D3(BJ)": 2.47, "r²SCAN-D4": 2.53, "B2GP-PLYP-D3(BJ)": 2.52, "CCSD(T)": 2.56}, "agreement": "They agree on its sign, and span 0.12 eV (5% of ωB97M-V's).", "of_which_eV": {"zero-point": -0.15, "spin–orbit": 0.0}}, {"dissociative ionisation": "e⁻ + MoHF → MoF⁺ + H + 2 e⁻", "eV": {"ωB97M-V": 10.46, "PBE0-D3(BJ)": 10.52, "r²SCAN-D4": 10.79, "B2GP-PLYP-D3(BJ)": 10.43, "CCSD(T)": 10.57}, "agreement": "They agree on its sign, and span 0.36 eV (3% of ωB97M-V's).", "of_which_eV": {"zero-point": -0.14, "spin–orbit": -0.01}, "dissociation_energy_of_MoHF⁺_into_these_in_ωB97M-V_eV": 2.01}, {"dissociative ionisation": "e⁻ + MoHF → MoF + H⁺ + 2 e⁻", "eV": {"ωB97M-V": 16.05, "PBE0-D3(BJ)": 16.11, "r²SCAN-D4": 16.14, "B2GP-PLYP-D3(BJ)": 16.1, "CCSD(T)": 16.16}, "agreement": "They agree on its sign, and span 0.11 eV (1% of ωB97M-V's).", "of_which_eV": {"zero-point": -0.15, "spin–orbit": 0.0}, "dissociation_energy_of_MoHF⁺_into_these_in_ωB97M-V_eV": 7.6}, {"dissociative attachment": "e⁻ + MoHF → MoF⁻ + H", "eV": {"ωB97M-V": 1.72, "PBE0-D3(BJ)": 1.83, "r²SCAN-D4": 1.92, "B2GP-PLYP-D3(BJ)": 1.73, "CCSD(T)": 1.62}, "agreement": "They agree on its sign, and span 0.30 eV (17% of ωB97M-V's).", "of_which_eV": {"zero-point": -0.15, "spin–orbit": 0.0}, "dissociation_energy_of_MoHF⁻_into_these_in_ωB97M-V_eV": 2.93}, {"dissociative attachment": "e⁻ + MoHF → MoF + H⁻", "eV": {"ωB97M-V": 1.83, "PBE0-D3(BJ)": 1.89, "r²SCAN-D4": 1.85, "B2GP-PLYP-D3(BJ)": 2.02, "CCSD(T)": 1.84}, "agreement": "They agree on its sign, and span 0.19 eV (10% of ωB97M-V's).", "of_which_eV": {"zero-point": -0.15, "spin–orbit": 0.0}, "dissociation_energy_of_MoHF⁻_into_these_in_ωB97M-V_eV": 3.05}, {"ion pair": "e⁻ + MoHF → MoF⁺ + H⁻ + e⁻", "eV": {"ωB97M-V": 9.69, "PBE0-D3(BJ)": 9.94, "r²SCAN-D4": 10.11, "B2GP-PLYP-D3(BJ)": 9.92, "CCSD(T)": 9.85}, "agreement": "They agree on its sign, and span 0.42 eV (4% of ωB97M-V's).", "of_which_eV": {"zero-point": -0.14, "spin–orbit": -0.01}}]}, {"parts": [{"species": "MoH", "name": "molybdenum monohydride", "spins": {"MoH": "sextet", "MoH⁺": "quintet", "MoH⁻": "quintet"}, "in_ωB97M-V_eV": {"adiabatic ionisation energy": 7.48, "adiabatic electron affinity": 0.53}}, {"species": "F", "name": "fluorine atom", "spins": {"F": "doublet", "F⁺": "triplet", "F⁻": "singlet"}, "in_ωB97M-V_eV": {"adiabatic ionisation energy": 17.43, "adiabatic electron affinity": 3.34}}], "thresholds": [{"bond dissociation energy at 0 K": "MoHF → MoH + F", "eV": {"ωB97M-V": 5.09, "PBE0-D3(BJ)": 4.89, "r²SCAN-D4": 5.05, "B2GP-PLYP-D3(BJ)": 5.04, "CCSD(T)": 5.01}, "agreement": "They agree on its sign, and span 0.20 eV (4% of ωB97M-V's).", "of_which_eV": {"zero-point": -0.08, "spin–orbit": 0.0}}, {"dissociative ionisation": "e⁻ + MoHF → MoH⁺ + F + 2 e⁻", "eV": {"ωB97M-V": 12.57, "PBE0-D3(BJ)": 12.6, "r²SCAN-D4": 12.97, "B2GP-PLYP-D3(BJ)": 12.6, "CCSD(T)": 12.66}, "agreement": "They agree on its sign, and span 0.40 eV (3% of ωB97M-V's).", "of_which_eV": {"zero-point": -0.06, "spin–orbit": 0.0}, "dissociation_energy_of_MoHF⁺_into_these_in_ωB97M-V_eV": 4.13}, {"dissociative ionisation": "e⁻ + MoHF → MoH + F⁺ + 2 e⁻", "eV": {"ωB97M-V": 22.52, "PBE0-D3(BJ)": 22.32, "r²SCAN-D4": 22.58, "B2GP-PLYP-D3(BJ)": 22.41, "CCSD(T)": 22.33}, "agreement": "They agree on its sign, and span 0.26 eV (1% of ωB97M-V's).", "of_which_eV": {"zero-point": -0.08, "spin–orbit": 0.0}, "dissociation_energy_of_MoHF⁺_into_these_in_ωB97M-V_eV": 14.07}, {"dissociative attachment": "e⁻ + MoHF → MoH⁻ + F", "eV": {"ωB97M-V": 4.56, "PBE0-D3(BJ)": 4.53, "r²SCAN-D4": 4.69, "B2GP-PLYP-D3(BJ)": 4.63, "CCSD(T)": 4.44}, "agreement": "They agree on its sign, and span 0.25 eV (5% of ωB97M-V's).", "of_which_eV": {"zero-point": -0.09, "spin–orbit": 0.0}, "dissociation_energy_of_MoHF⁻_into_these_in_ωB97M-V_eV": 5.77}, {"dissociative attachment": "e⁻ + MoHF → MoH + F⁻", "eV": {"ωB97M-V": 1.76, "PBE0-D3(BJ)": 1.67, "r²SCAN-D4": 1.77, "B2GP-PLYP-D3(BJ)": 1.69, "CCSD(T)": 1.67}, "agreement": "They agree on its sign, and span 0.10 eV (6% of ωB97M-V's).", "of_which_eV": {"zero-point": -0.08, "spin–orbit": 0.0}, "dissociation_energy_of_MoHF⁻_into_these_in_ωB97M-V_eV": 2.97}, {"ion pair": "e⁻ + MoHF → MoH⁺ + F⁻ + e⁻", "eV": {"ωB97M-V": 9.24, "PBE0-D3(BJ)": 9.38, "r²SCAN-D4": 9.68, "B2GP-PLYP-D3(BJ)": 9.25, "CCSD(T)": 9.31}, "agreement": "They agree on its sign, and span 0.44 eV (5% of ωB97M-V's).", "of_which_eV": {"zero-point": -0.06, "spin–orbit": 0.0}}]}], "notes": ["In ωB97M-V the lowest dissociative ionisation here is e⁻ + MoHF → MoF⁺ + H + 2 e⁻, at 10.46 eV. It's the lowest in the other methods too.", "In ωB97M-V the lowest dissociative attachment here is e⁻ + MoHF → MoF⁻ + H, at 1.72 eV. Another is lower in PBE0-D3(BJ), r²SCAN-D4 and B2GP-PLYP-D3(BJ)."]}, "structures": [{"species": "MoHF", "spin": "quintet", "⟨S²⟩_in_ωB97M-V": 6.02, "spins_relaxed": ["singlet", "triplet", "quintet"], "starts_relaxed": {"by the learned potential": 30, "by DFT": 15}, "in_ωB97X-D3(BJ)": {"parts": [{"part": "Mo", "count": 1, "Hirshfeld_charge_e": 0.47, "Hirshfeld_spin": 3.88}, {"part": "H", "count": 1, "distances_Å": {"Mo–H": 1.717}, "Hirshfeld_charge_e": -0.17, "Hirshfeld_spin": 0.02}, {"part": "F", "count": 1, "distances_Å": {"Mo–F": 1.877}, "Hirshfeld_charge_e": -0.3, "Hirshfeld_spin": 0.11}], "angles_degrees": {"F–Mo–H": [118]}, "zero_point_energy_eV": 0.185, "harmonic_wavenumbers_cm⁻¹": "478 649 1856", "atoms_Å": "Mo 0.000 0.000 0.000; H -0.285 -1.686 0.151; F 1.502 0.719 0.867"}}, {"species": "MoHF⁺", "spin": "quartet", "⟨S²⟩_in_ωB97M-V": 3.77, "spins_relaxed": ["doublet", "quartet", "sextet"], "starts_relaxed": {"by the learned potential": 28, "by DFT": 16}, "in_ωB97X-D3(BJ)": {"parts": [{"part": "Mo", "count": 1, "Hirshfeld_charge_e": 1.21, "Hirshfeld_spin": 2.89}, {"part": "H", "count": 1, "distances_Å": {"Mo–H": 1.667}, "Hirshfeld_charge_e": -0.05, "Hirshfeld_spin": 0.0}, {"part": "F", "count": 1, "distances_Å": {"Mo–F": 1.798}, "Hirshfeld_charge_e": -0.16, "Hirshfeld_spin": 0.11}], "angles_degrees": {"F–Mo–H": [117]}, "zero_point_energy_eV": 0.21, "harmonic_wavenumbers_cm⁻¹": "581 777 2034", "atoms_Å": "Mo 0.000 0.000 0.000; H -0.217 -1.652 0.047; F 1.521 0.633 0.721"}}, {"species": "MoHF⁻", "spin": "sextet", "⟨S²⟩_in_ωB97M-V": 8.76, "spins_relaxed": ["doublet", "quartet", "sextet"], "electronic_energies_of_other_low_spins_over_this_one_eV": {"quartet": {"ωB97M-V": 0.43, "PBE0-D3(BJ)": 0.67, "r²SCAN-D4": 0.68, "B2GP-PLYP-D3(BJ)": 0.6}}, "starts_relaxed": {"by the learned potential": 44, "by DFT": 17}, "in_ωB97X-D3(BJ)": {"parts": [{"part": "Mo", "count": 1, "Hirshfeld_charge_e": -0.19, "Hirshfeld_spin": 4.83}, {"part": "H", "count": 1, "distances_Å": {"Mo–H": 1.858}, "Hirshfeld_charge_e": -0.32, "Hirshfeld_spin": 0.07}, {"part": "F", "count": 1, "distances_Å": {"Mo–F": 2.065}, "Hirshfeld_charge_e": -0.49, "Hirshfeld_spin": 0.1}], "angles_degrees": {"F–Mo–H": [180]}, "zero_point_energy_eV": 0.146, "harmonic_wavenumbers_cm⁻¹": "239 239 438 1439", "atoms_Å": "Mo 0.000 0.000 0.000; H -1.207 -1.292 -0.570; F 1.341 1.438 0.632"}}], "notes_on_the_results": {"doubts": ["The methods disagree on the spin of MoF⁻: the septet is lower in r²SCAN-D4, by up to 0.07 eV. The relaxed MoF⁻ is taken as the quintet in every method.", "The methods disagree on the spin of MoH⁻: the septet is lower in PBE0-D3(BJ) and r²SCAN-D4, by up to 0.05 eV. The relaxed MoH⁻ is taken as the quintet in every method.", "In the reference determinant of CCSD(T), MoH⁻ is a mixture of spins (⟨S²⟩ is 6.57, against 6.00 for a pure quintet), which makes CCSD(T) and B2GP-PLYP-D3(BJ) less sure.", "In the reference determinant of CCSD(T), MoHF⁻ at the neutral's structure is a mixture of spins (⟨S²⟩ is 4.23, against 3.75 for a pure quartet), which makes CCSD(T) and B2GP-PLYP-D3(BJ) less sure.", "In r²SCAN-D4, MoHF at the anion's structure slid away from the electronic state that it started in."]}, "run_times": ["search over shapes, conformers and spins, with the learned potential OrbMol-v2, 2 runs (2 to 3 atoms): 13 to 16 s each on 4 vCPUs (AMD EPYC).", "ωB97X-D3(BJ) relaxations of a neutral species, with its vibrations, and its single points in four functionals and with spin–orbit coupling, and its ions at that structure, its Hartree–Fock orbitals and its dipole in small fields, in PySCF, 5 runs (1 to 3 atoms): 6 to 222 s each on 4 vCPUs (AMD EPYC).", "CCSD(T) in a quadruple-zeta basis, in PySCF, 6 runs (2 to 3 atoms): 30 to 160 s each on 8 vCPUs (AMD EPYC).", "search over the ions' shapes, conformers and spins, with the learned potential OrbMol-v2 (3 atoms): 19 s on 4 vCPUs (AMD EPYC).", "ωB97X-D3(BJ) relaxations of a cation, with its vibrations, and its single points in four functionals and with spin–orbit coupling, in PySCF, 5 runs (1 to 3 atoms): 4 to 167 s each on 4 vCPUs (AMD EPYC).", "ωB97X-D3(BJ) relaxations of an anion, with its vibrations, and its single points in four functionals and with spin–orbit coupling, in PySCF, 5 runs (1 to 3 atoms): 4 to 236 s each on 4 vCPUs (AMD EPYC).", "CCSD(T) in a quadruple-zeta basis, in PySCF, 9 runs (1 to 2 atoms): 4 to 56 s each on 4 vCPUs (AMD EPYC)."]}